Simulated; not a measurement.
{"property": "hyperfine couplings of a paramagnetic defect, as ESR and ENDOR would see them", "host": "wurtzite GaN", "formula": "GaN", "defect": "Si on a site of N", "symbol": "Si_N", "charge": 0, "spin_S": "1/2", "method": "Every coupling is calculated by DFT, and not measured, in the plane-wave PAW program VASP 6.6.1 (a patched build), with the tensors as in Szász, Hornos, Marsman and Gali (Phys. Rev. B 88, 075202). Each is under its method's name: the screened hybrid HSE06; DD-PBE0, an unscreened hybrid with a share of 1/ε∞ = 0.184 of exact exchange (with ε∞ from r²SCAN in our DFT code); the meta-GGA r²SCAN; or the GGA PBEsol. With less exact exchange a trapped carrier tends to spread further. The cell has 156 sites, on r²SCAN's lattice from our DFT code, with the Γ point alone, a cutoff of 405 eV and the PAW files Ga_d_GW, N and Si_GW. The starting structure and the spin came from an earlier search over sites, shapes and spins, in r²SCAN and HSE06 in our DFT code. HSE06 relaxed it at that spin, aiming at forces under 0.05 eV/Å. Each method was then made self-consistent at that one structure and spin, from HSE06's orbitals. To show the one k-point's error, which is probably smaller in the hybrids, PBEsol was also run on a 2×2×2 Monkhorst–Pack mesh. The contact term includes VASP's perturbative term for the core's polarisation at N, which VASP finds with a GGA's potential in every method. It leaves out the frozen core's polarisation at Ga and Si. The calculation is scalar-relativistic, with no spin–orbit coupling, and so has no g shift and no orbital term. It has no vibrations either. Nuclear spins, moments and abundances are from EasySpin's table, after Stone (IAEA INDC(NDS)-0658 and 0650).", "lab_check": "For nuclei other than transition-metal guests' own, the method passed its check against 73 measured couplings of 45 centres: HSE06's median error in a coupling's size was 7%, with 65 within 30%. DD-PBE0's was 7%, r²SCAN's 10% and PBEsol's 19%. HSE06's median error in 16 measured quadrupole couplings' sizes was 8%, and 58 of 71 centres had the point group of their source's model. Signs weren't checked, and many of the measured values were read from abstracts or from others' tables. Another 8 measured centres have no finished calculation.", "known_error": "In tests in HSE06 on a few centres, the largest coupling of the atom with the most spin changed by up to 7% in a cell twice as large (5 centres, in SiC, AlN, Si₃N₄ and HfO₂), by up to 3% with a higher cutoff and finer grids (9 centres), and by under 1% when relaxed further (10). In the first two of those tests, weaker couplings changed by up to 11% and 6%. All of those were at the Γ point. For five more centres in smaller cells of InGaZnO₄, In₂O₃ and ZnO, three of them at a mean-value point, the higher cutoff and finer grids changed none by over 4%. In narrower gaps the spin reaches further, and the errors are larger: for Se⁺ in Si, in PBEsol, 512 sites on a mesh changed the nearest Si's coupling by about 20%, and a weaker one by over a factor of two. Each PAW file was tested on a few small radicals or free ions, against all-electron X2C in PySCF in the same functional, with the coupling's operator by our own code. Each isotope below has VASP's error in a for the worst test with s-like spin, and for the worst with pure p or d spin, whose a comes from polarisation alone, where there was such a test. Those errors are percentages of the all-electron HSE06 value, and a positive one lies on the side away from zero. With p or d spin, much of r²SCAN's and PBEsol's difference from HSE06 in a is this error in the core's treatment, so b and the atoms' spins compare the functionals more fairly. The field gradients weren't tested in that way. Quadrupole couplings of B, Zn, Ga, Ge and In may be somewhat off. Searching 47 defects again, with three times the random moves, found a state that was over 0.1 eV lower at 5 of their 154 stable charges (3%), all in oxides.", "definitions": "Couplings are for H = S·A·I, with the state's whole spin S, and include the sign of the isotope's magnetic moment. The isotropic part a is the contact term. The axial part b is half of the dipolar principal value of largest size, so an axial tensor has a + 2b along its axis and a − b across it. At g = 2, 28.0 MHz splits a line by 1 mT. Vzz is the electric field gradient's principal value of largest size, and η is |Vxx − Vyy|/|Vzz|. In the methods other than HSE06, b and Vzz are from the principal values whose axes lie nearest to HSE06's. An atom's spin is the net spin, in electrons, of all the space that is nearer to it than to any other atom, so a vacancy's is shared among its neighbours. The parts by angular momentum are those within its PAW sphere, which misses much of a diffuse orbital and can take in some of a neighbour's. Places are in Å from the defect's middle. They and the axes are in the Cartesian frame of the primitive cell below. A small v is a vacancy.", "structure_in_HSE06": {"in_words": "One Si lies on a 4-fold site of N, with 4 Ga at 2.22 to 2.31 Å.", "atoms_as_element_x_y_z_spin": ["Si 0.00 0.00 0.00 0.41", "Ga 0.03 0.02 -2.22 0.00", "Ga 0.07 -2.07 0.80 0.03", "Ga -1.75 1.12 0.81 0.03", "Ga 1.86 1.09 0.83 0.16"]}, "spin_on_all_atoms_by_element": {"HSE06": {"Ga": 0.24, "N": 0.35, "Si": 0.41}, "DD-PBE0": {"Ga": 0.24, "N": 0.36, "Si": 0.4}, "r²SCAN": {"Ga": 0.23, "N": 0.39, "Si": 0.39}, "PBEsol": {"Ga": 0.24, "N": 0.41, "Si": 0.36}, "PBEsol on the mesh": {"Ga": 0.24, "N": 0.4, "Si": 0.36}}, "isotopes": {"²⁹Si": {"I": "1/2", "γ/2π_MHz/T": -8.465, "natural_abundance_percent": 4.6832, "tests_on_radicals": {"with s-like spin": {"all_electron_a_in_HSE06_MHz": -416, "VASP's_error_percent": {"HSE06": 1, "r²SCAN": -5, "PBEsol": 2}}, "with pure p spin": {"all_electron_a_in_HSE06_MHz": -145, "VASP's_error_percent": {"HSE06": 3, "r²SCAN": -15, "PBEsol": 8}}, "VASP's_error_in_b_in_HSE06_percent": -1}}, "⁶⁹Ga": {"I": "3/2", "γ/2π_MHz/T": 10.248, "Q_barn": 0.171, "natural_abundance_percent": 60.108, "tests_on_radicals": {"with s-like spin": {"all_electron_a_in_HSE06_MHz": 1783, "VASP's_error_percent": {"HSE06": -1, "r²SCAN": -3, "PBEsol": 0}}, "with pure p spin": {"all_electron_a_in_HSE06_MHz": -310, "VASP's_error_percent": {"HSE06": 22, "r²SCAN": 31, "PBEsol": 5}}, "VASP's_error_in_b_in_HSE06_percent": -2}}, "¹⁴N": {"I": "1", "γ/2π_MHz/T": 3.078, "Q_barn": 0.02044, "natural_abundance_percent": 99.632, "tests_on_radicals": {"with s-like spin": {"all_electron_a_in_HSE06_MHz": 127, "VASP's_error_percent": {"HSE06": 2, "r²SCAN": 13, "PBEsol": 5}}, "with pure p spin": {"all_electron_a_in_HSE06_MHz": 26.2, "VASP's_error_percent": {"HSE06": 6, "r²SCAN": 67, "PBEsol": 22}}, "VASP's_error_in_b_in_HSE06_percent": 3}}}, "about_the_shells": "No symmetry was imposed on the runs. The approximate point group has those of the crystal's operations that keep the nearby atoms within 0.07 Å (0.2 Å in a flexible network, if its bonds match), and the main spins and their couplings within 15%, in HSE06 or on a mesh if one was run. Spins and tensors are averaged over it, since the supercell and its k-point often have less symmetry than the defect. Where they split like nuclei by more than that, the group found is too low. A shell is the nuclei of one element that lie about as far from the defect's middle and whose principal values match within about 5% of the largest, by symmetry or by chance. Its values are their mean, and its place, neighbours and axis are those of one of them. Only the defect's own atoms, those with the most spin and the most strongly coupled are given, and none that lies nearly as close to the defect's image in the next cell. The values are for one frozen structure, whose spin can be gathered on fewer atoms than ESR finds. A real centre that hops or tunnels between like distortions shows their average, and one on another of the host's sites may differ. This centre's point group is instead that of a tighter relaxation in our DFT code. Its atoms' places here fit that group too, but its main spins or their tensors depart from it by over 15%, so their means are rougher than usual.", "approximate_point_group": "Cs", "shells": [{"nucleus": "²⁹Si", "count": 1, "role": "the defect's own and the one with the most spin in HSE06", "place_Å": "0.00 0.00 0.00", "neighbours": "4 Ga at 2.22 to 2.31 Å", "spin_on_each_atom": {"HSE06": 0.405, "DD-PBE0": 0.397, "r²SCAN": 0.389, "PBEsol": 0.357, "PBEsol on the mesh": 0.358}, "spin_in_its_sphere_in_HSE06": {"s": 0.004, "p": 0.189, "d": 0.005}, "isotropic_a_MHz": {"r²SCAN": -29.7}, "axial_b_MHz": {"HSE06": -61.5, "DD-PBE0": -60.3, "r²SCAN": -59.1, "PBEsol": -53.9, "PBEsol on the mesh": -53.6}, "principal_values_in_HSE06_MHz": [-125, 59.9, 59.5], "axis_of_b_in_HSE06": "0.86 0.50 0.07"}, {"nucleus": "⁶⁹Ga", "count": 1, "place_Å": "1.86 1.09 0.83", "from_the_nearest_atom_with_the_most_spin_Å": 2.31, "neighbours": "3 N at 1.91 to 1.93 Å and 1 Si at 2.31 Å", "spin_on_each_atom": {"HSE06": 0.162, "DD-PBE0": 0.156, "r²SCAN": 0.145, "PBEsol": 0.136, "PBEsol on the mesh": 0.137}, "spin_in_its_sphere_in_HSE06": {"s": 0.014, "p": 0.097, "d": 0.022}, "isotropic_a_MHz": {"HSE06": 206, "DD-PBE0": 191, "r²SCAN": 158, "PBEsol": 188, "PBEsol on the mesh": 188}, "axial_b_MHz": {"HSE06": 68.2, "DD-PBE0": 66.3, "r²SCAN": 62.8, "PBEsol": 57.6, "PBEsol on the mesh": 57.9}, "principal_values_in_HSE06_MHz": [342, 138, 137], "axis_of_b_in_HSE06": "0.81 0.47 0.35", "quadrupole_coupling_eQVzz/h_MHz": {"HSE06": 32.0, "DD-PBE0": 31.0, "r²SCAN": 27.8, "PBEsol": 26.2, "PBEsol on the mesh": 26.5}, "η_in_HSE06": 0.16}, {"nucleus": "⁶⁹Ga", "count": 1, "place_Å": "0.03 0.02 -2.22", "from_the_nearest_atom_with_the_most_spin_Å": 2.22, "neighbours": "3 N at 1.95 Å and 1 Si at 2.22 Å", "spin_on_each_atom": {"HSE06": 0.0, "DD-PBE0": 0.001, "r²SCAN": -0.001, "PBEsol": 0.002, "PBEsol on the mesh": 0.003}, "spin_in_its_sphere_in_HSE06": {"s": -0.003, "p": -0.006, "d": 0.004}, "isotropic_a_MHz": {"HSE06": -59.9, "DD-PBE0": -58.3, "r²SCAN": -56.5, "PBEsol": -51.4, "PBEsol on the mesh": -51.0}, "axial_b_MHz": {"HSE06": -2.03, "DD-PBE0": -1.97, "r²SCAN": -2.44, "PBEsol": -1.62, "PBEsol on the mesh": -1.52}, "principal_values_in_HSE06_MHz": [-64.0, -59.1, -56.6], "axis_of_b_in_HSE06": "0.27 0.15 0.95", "quadrupole_coupling_eQVzz/h_MHz": {"HSE06": -17.0, "DD-PBE0": -16.9, "r²SCAN": -17.8, "PBEsol": -16.7, "PBEsol on the mesh": -16.2}, "η_in_HSE06": 0.02}, {"nucleus": "⁶⁹Ga", "count": 2, "place_Å": "-1.76 1.12 0.81", "from_the_nearest_atom_with_the_most_spin_Å": 2.23, "neighbours": "3 N at 1.93 to 1.96 Å and 1 Si at 2.23 Å", "spin_on_each_atom": {"HSE06": 0.031, "DD-PBE0": 0.031, "r²SCAN": 0.03, "PBEsol": 0.032, "PBEsol on the mesh": 0.032}, "spin_in_its_sphere_in_HSE06": {"s": 0.001, "p": 0.013, "d": 0.007}, "isotropic_a_MHz": {"HSE06": 16.7, "DD-PBE0": 13.7, "r²SCAN": 8.49, "PBEsol": 13.8, "PBEsol on the mesh": 12.5}, "axial_b_MHz": {"HSE06": 12.7, "DD-PBE0": 12.6, "r²SCAN": 12.9, "PBEsol": 12.0, "PBEsol on the mesh": 11.9}, "principal_values_in_HSE06_MHz": [42.0, 4.24, 3.67], "axis_of_b_in_HSE06": "0.67 -0.65 -0.37", "quadrupole_coupling_eQVzz/h_MHz": {"HSE06": -12.6, "DD-PBE0": -12.6, "r²SCAN": -13.4, "PBEsol": -12.6, "PBEsol on the mesh": -12.3}, "η_in_HSE06": 0.93}, {"nucleus": "⁶⁹Ga", "count": 2, "place_Å": "4.86 0.94 0.69", "from_the_nearest_atom_with_the_most_spin_Å": 4.99, "neighbours": "4 N at 1.93 to 1.95 Å", "spin_on_each_atom": {"HSE06": 0.006, "DD-PBE0": 0.007, "r²SCAN": 0.007, "PBEsol": 0.008, "PBEsol on the mesh": 0.008}, "spin_in_its_sphere_in_HSE06": {"s": 0.001, "p": 0.004, "d": 0.003}, "isotropic_a_MHz": {"HSE06": 19.8, "DD-PBE0": 21.3, "r²SCAN": 21.6, "PBEsol": 27.4, "PBEsol on the mesh": 28.7}, "axial_b_MHz": {"HSE06": 3.34, "DD-PBE0": 3.47, "r²SCAN": 3.62, "PBEsol": 3.82, "PBEsol on the mesh": 3.86}, "principal_values_in_HSE06_MHz": [26.4, 16.9, 15.9], "axis_of_b_in_HSE06": "0.69 0.61 0.39", "quadrupole_coupling_eQVzz/h_MHz": {"HSE06": -7.2, "DD-PBE0": -7.14, "r²SCAN": -6.99, "PBEsol": -6.87, "PBEsol on the mesh": -6.88}, "η_in_HSE06": 0.46}, {"nucleus": "⁶⁹Ga", "count": 2, "place_Å": "-1.59 -4.62 0.68", "from_the_nearest_atom_with_the_most_spin_Å": 4.93, "neighbours": "4 N at 1.93 to 1.95 Å", "spin_on_each_atom": {"HSE06": 0.004, "DD-PBE0": 0.005, "r²SCAN": 0.005, "PBEsol": 0.006, "PBEsol on the mesh": 0.006}, "spin_in_its_sphere_in_HSE06": {"s": 0.001, "p": 0.004, "d": 0.001}, "isotropic_a_MHz": {"HSE06": 18.2, "DD-PBE0": 19.4, "r²SCAN": 20.8, "PBEsol": 24.1, "PBEsol on the mesh": 22.0}, "axial_b_MHz": {"HSE06": 2.53, "DD-PBE0": 2.64, "r²SCAN": 2.88, "PBEsol": 2.96, "PBEsol on the mesh": 2.99}, "principal_values_in_HSE06_MHz": [23.2, 15.8, 15.5], "axis_of_b_in_HSE06": "-0.12 0.91 -0.40", "quadrupole_coupling_eQVzz/h_MHz": {"HSE06": 3.72, "DD-PBE0": 3.67, "r²SCAN": 3.63, "PBEsol": 3.44, "PBEsol on the mesh": 3.49}, "η_in_HSE06": 0.78}, {"nucleus": "¹⁴N", "count": 2, "place_Å": "3.26 0.02 0.05", "from_the_nearest_atom_with_the_most_spin_Å": 3.26, "neighbours": "4 Ga at 1.93 to 1.97 Å", "spin_on_each_atom": {"HSE06": 0.069, "DD-PBE0": 0.069, "r²SCAN": 0.07, "PBEsol": 0.069, "PBEsol on the mesh": 0.069}, "spin_in_its_sphere_in_HSE06": {"s": 0.004, "p": 0.048}, "isotropic_a_MHz": {"HSE06": 10.8, "DD-PBE0": 10.2, "r²SCAN": 12.2, "PBEsol": 8.75, "PBEsol on the mesh": 9.24}, "core's_part_of_a_in_HSE06_MHz": -3.53, "axial_b_MHz": {"HSE06": 3.66, "DD-PBE0": 3.67, "r²SCAN": 3.76, "PBEsol": 3.52, "PBEsol on the mesh": 3.48}, "principal_values_in_HSE06_MHz": [18.1, 7.15, 7.08], "axis_of_b_in_HSE06": "1.00 -0.02 -0.04", "quadrupole_coupling_eQVzz/h_MHz": {"HSE06": 0.35, "DD-PBE0": 0.34, "r²SCAN": 0.34, "PBEsol": 0.33, "PBEsol on the mesh": 0.32}, "η_in_HSE06": 0.09}, {"nucleus": "¹⁴N", "count": 2, "place_Å": "-1.59 -2.80 0.04", "from_the_nearest_atom_with_the_most_spin_Å": 3.22, "neighbours": "4 Ga at 1.93 to 1.96 Å", "spin_on_each_atom": {"HSE06": 0.053, "DD-PBE0": 0.054, "r²SCAN": 0.058, "PBEsol": 0.057, "PBEsol on the mesh": 0.056}, "spin_in_its_sphere_in_HSE06": {"s": 0.004, "p": 0.035}, "isotropic_a_MHz": {"HSE06": 10.5, "DD-PBE0": 10.1, "r²SCAN": 11.9, "PBEsol": 9.12, "PBEsol on the mesh": 8.95}, "core's_part_of_a_in_HSE06_MHz": -2.59, "axial_b_MHz": {"HSE06": 2.67, "DD-PBE0": 2.72, "r²SCAN": 2.95, "PBEsol": 2.78, "PBEsol on the mesh": 2.72}, "principal_values_in_HSE06_MHz": [15.8, 7.83, 7.81], "axis_of_b_in_HSE06": "0.59 0.81 0.09", "quadrupole_coupling_eQVzz/h_MHz": {"HSE06": 0.37, "DD-PBE0": 0.37, "r²SCAN": 0.36, "PBEsol": 0.34, "PBEsol on the mesh": 0.33}, "η_in_HSE06": 0.97}], "agreement_between_methods": {"about": "Each is against HSE06. The overlap is 1 − Σ|s − s′|/Σ(|s| + |s′|) over all atoms, and is 1 where their spins are the same. The counts and the mean are over the shells above that have a principal value of 5 MHz or more in HSE06, and the mean is of the changes' sizes, in the principal value whose axis lies nearest to that of HSE06's largest.", "DD-PBE0": {"overlap_of_the_atoms'_spins": 0.99, "shells_with_the_same_sign_of_a": "8 of 8", "same_strongest_shell": true, "mean_change_in_the_largest_principal_value_percent": 4}, "r²SCAN": {"overlap_of_the_atoms'_spins": 0.96, "shells_with_the_same_sign_of_a": "8 of 8", "same_strongest_shell": true, "mean_change_in_the_largest_principal_value_percent": 13}, "PBEsol": {"overlap_of_the_atoms'_spins": 0.92, "shells_with_the_same_sign_of_a": "8 of 8", "same_strongest_shell": true, "mean_change_in_the_largest_principal_value_percent": 16}}, "host_crystal": {"space_group": "P6_3mc", "primitive_cell_Å": ["3.1839 0.0000 0.0000", "-1.5920 2.7574 0.0000", "0.0000 0.0000 5.1846"], "supercell_matrix": [[3, -1, 1], [-2, -3, 2], [1, -2, -2]], "nearest_image_Å": 12.6}, "run_times": ["a rough start in PBEsol or PBEsol+U, an HSE06 relaxation, and the couplings in HSE06 and then in the three other methods, and in PBEsol on a mesh, in VASP (156 atoms): 7,048 s on 32 vCPUs (AMD EPYC)."]}